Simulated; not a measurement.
{"formula": "C4N5S3", "space_group": "P-1", "property": "band gap", "method": {"name": "HSE06, without phonons or spin–orbit coupling", "program": "dft"}, "notes": ["Whether the gap is direct is judged in the zone of the magnetic cell, which is twice as large as the crystal's primitive cell and folds its bands.", "The remaining notes are on the crystal's structure and ground state.", "A real form can lie above another if it is made at high pressure or temperature. DFT can also misrank two forms, as r²SCAN puts rutile above anatase, and hcp Co above bcc.", "r²SCAN+rVV10 can choose the wrong magnetic order, or give one to a crystal that really has none."], "values": {"band_gap_eV": 1.18, "gap_type": "indirect", "least_direct_gap_eV": 1.26, "sizes_of_the_largest_moments_within_atomic_spheres_μB": {"N": 0.26}}, "structure": {"cell": {"a": 4.275, "b": 8.328, "c": 9.695, "alpha": 70.96, "beta": 88.53, "gamma": 86.51}, "sites": [["C", "2i", 0.0502, 0.0139, 0.2849], ["C", "2i", 0.0765, 0.8607, 0.8461], ["C", "2i", 0.1928, 0.3384, 0.199], ["C", "2i", 0.3138, 0.2138, 0.3311], ["N", "2i", 0.0021, 0.6963, 0.8898], ["N", "2i", 0.0479, 0.1418, 0.6925], ["N", "2i", 0.2473, 0.0522, 0.3745], ["N", "2i", 0.2713, 0.9246, 0.9179], ["N", "2i", 0.4595, 0.504, 0.6828], ["S", "2i", 0.2802, 0.1266, 0.826], ["S", "2i", 0.3289, 0.5378, 0.1708], ["S", "2i", 0.4479, 0.7001, 0.5731]], "relaxed_in": "r²SCAN+rVV10", "starting_structure": "a measured one from the Crystallography Open Database"}, "ground_state": {"method": "r²SCAN+rVV10", "program": "dft", "energy_above_hull_meV_per_atom": 361, "band_gap_eV": 0.55, "magnetic_order": "antiferromagnetic"}, "notes_on_the_results": {"notes": ["The remaining notes are on the crystal's structure and ground state.", "Another structure of this formula, in space group P2_1/c, made of separate C₄N₅S₃ molecules whose atoms are bonded differently, lies 63 meV per atom below the crystal."]}, "run_times": {"this_property": ["HSE06 single point with band energies (48 atoms, 12 k-points, bands at 8 k-points, spin-polarised): 57 s on 32 vCPUs (AMD EPYC)."]}}